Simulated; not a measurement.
{"formula": "CaCu3Al5", "space_group": "Cmcm", "property": "relaxed structure and formation energy", "method": {"name": "r²SCAN", "program": "dft", "known_error": "On alloys and other crystals with few anions or none in our tests, it missed measured formation enthalpies by 0.05 eV per atom and volumes by 1.5% on average. Its competing phases and elements may have used any of our builds. Put on one zero, their energies agreed within 0.13 meV per atom in nine of ten, but about one magnetic run in fifty ended in another state."}, "notes": ["A learned potential took the relaxation's first steps, and DFT finished it. No distortion of lower symmetry was looked for, except any that an order of spins or orbitals brings, so the crystal may be unstable against one.", "The hull is built from a list of measured and predicted phases of these elements, in the same method. Most of those were relaxed by a learned potential and then loosely by DFT, which in a few left the potential's cell as it was.", "In our tests the cohesive energies of 22 transition metals missed by 0.4 eV per atom on average, and a compound carries its elements' errors in proportion.", "The states at the Fermi level are averaged over about 0.1 eV.", "A label such as Cu1 counts that element's sites, in the structure's order.", "The formation energy is relative to fcc Ca, fcc Cu and fcc Al.", "Our list of phases has no other structure of this formula, so none was compared."], "values": {"formation_energy_eV_per_atom": -0.255, "energy_above_hull_meV_per_atom": 75, "cohesive_energy_eV_per_atom": 3.78, "band_gap_eV": 0.0, "states_at_fermi_level_per_eV_per_atom": 0.3, "unenhanced_sommerfeld_coefficient_mJ_per_K2_per_mol_of_atoms": 0.71, "density_g_per_cm3": 3.93, "volume_Å3_per_atom": 17.17, "magnetic_order": "none", "dimensions_of_bonding": 3, "is_polar": false, "nearest_neighbours_Å": {"Cu–Al": 2.39, "Ca–Cu": 3.29}, "neighbours": {"Ca": "7 Cu (2 at 3.29, 4 at 3.33 and 1 at 3.59 Å), 12 Al at 3.54 to 3.78 Å and 2 Ca at 3.93 Å", "Cu1": "6 Al (2 at 2.48 and 4 at 2.51 Å) and 3 Ca (2 at 3.29 and 1 at 3.59 Å) [2 more Al at 3.56 Å]", "Cu2": "7 Al at 2.39 to 2.65 Å, 1 Cu at 2.92 Å and 2 Ca at 3.33 Å", "Al1": "4 Cu at 2.45 Å, 6 Al (2 at 2.63 and 4 at 2.82 Å) and 2 Ca at 3.70 Å [2 more Cu at 3.56 Å]", "Al2": "4 Cu (1 at 2.39, 1 at 2.48 and 2 at 2.65 Å), 5 Al (1 at 2.63, 2 at 2.84 and 2 at 2.85 Å) and 2 Ca at 3.54 Å", "Al3": "4 Cu (1 at 2.49, 1 at 2.50 and 2 at 2.51 Å), 5 Al (1 at 2.55, 2 at 2.82 and 2 at 2.84 Å) and 2 Ca at 3.55 Å"}, "lowest_mixture_of_other_formulas": [{"formula": "CaCu2Al5", "space_group": "Immm", "share_of_atoms": 0.667, "formation_energy_eV_per_atom": -0.323, "structure_is_from": "Alexandria"}, {"formula": "CaCu6Al5", "space_group": "Fddd", "share_of_atoms": 0.333, "formation_energy_eV_per_atom": -0.342, "structure_is_by_analogy": true}], "energy_above_that_mixture_meV_per_atom": 75}, "structure": {"cell": {"a": 3.932, "b": 12.456, "c": 12.622}, "sites": [["Ca", "4c", 0, 0.1549, 0.25], ["Cu", "4c", 0, 0.8671, 0.25], ["Cu", "8f", 0, 0.3908, 0.542], ["Al", "4a", 0, 0, 0], ["Al", "8f", 0, 0.2006, 0.5655], ["Al", "8f", 0, 0.4404, 0.149]], "relaxed_in": "r²SCAN", "before_relaxation": {"source": "a calculated one from the Alexandria database", "space_group": "Cmcm", "cell": {"a": 3.927, "b": 12.646, "c": 12.726}, "sites": [["Ca", "4c", 0, 0.1535, 0.25], ["Cu", "4c", 0, 0.8632, 0.25], ["Cu", "8f", 0, 0.3896, 0.5447], ["Al", "4a", 0, 0, 0], ["Al", "8f", 0, 0.2, 0.5651], ["Al", "8f", 0, 0.4399, 0.1486]]}}, "notes_on_the_results": {"notes": ["No lower state came from starting with parallel spins."]}, "run_times": {"relaxation_and_ground_state": ["The learned potential PET-MAD, first guess at the structure, which DFT may not use (18 atoms): 10 s on 4 vCPUs (Intel Xeon).", "r²SCAN single point, 2 runs (18 atoms): 10 s (96 k-points, light settings) and 18 s (40 k-points, spin-polarised) on 4 vCPUs (AMD EPYC).", "r²SCAN single point, 3 runs (18 atoms): from 7 s to 11 s (both of those: 96 k-points, spin-polarised, light settings) on 16 vCPUs, summing to 28 s.", "r²SCAN relaxation, 2 runs (18 atoms, 5 steps): 12 s (180 k-points) and 19 s (324 k-points) on 16 vCPUs (AMD EPYC).", "r²SCAN single point with band energies (18 atoms, 180 k-points, bands at 147 k-points): 34 s on 16 vCPUs (Intel Xeon).", "Together these used 27 vCPU-minutes."]}}